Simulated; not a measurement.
{"formula": "CaCu6Zn6", "space_group": "Immm", "property": "relaxed structure and formation energy", "method": {"name": "r²SCAN", "program": "dft", "known_error": "On alloys and other crystals with few anions or none in our tests, it missed measured formation enthalpies by 0.05 eV per atom and volumes by 1.5% on average. Its competing phases and elements may have used any of our builds. Put on one zero, their energies agreed within 0.13 meV per atom in nine of ten, but about one magnetic run in fifty ended in another state."}, "notes": ["A learned potential took the relaxation's first steps, and DFT finished it. No distortion of lower symmetry was looked for, except any that an order of spins or orbitals brings, so the crystal may be unstable against one.", "The hull is built from a list of measured and predicted phases of these elements, in the same method. Most of those were relaxed by a learned potential and then loosely by DFT, which in a few left the potential's cell as it was.", "In our tests the cohesive energies of 22 transition metals missed by 0.4 eV per atom on average, and a compound carries its elements' errors in proportion.", "The states at the Fermi level are averaged over about 0.1 eV.", "A label such as Cu1 counts that element's sites, in the structure's order.", "The formation energy is relative to fcc Ca, fcc Cu and hcp Zn.", "Our list of phases has no other structure of this formula, so none was compared."], "values": {"formation_energy_eV_per_atom": -0.154, "energy_above_hull_meV_per_atom": 12, "cohesive_energy_eV_per_atom": 2.79, "band_gap_eV": 0.0, "states_at_fermi_level_per_eV_per_atom": 0.3, "unenhanced_sommerfeld_coefficient_mJ_per_K2_per_mol_of_atoms": 0.71, "density_g_per_cm3": 7.43, "volume_Å3_per_atom": 14.0, "magnetic_order": "none", "dimensions_of_bonding": 3, "is_polar": false, "nearest_neighbours_Å": {"Cu–Cu": 2.44, "Cu–Zn": 2.49, "Zn–Zn": 2.58, "Ca–Zn": 2.98}, "neighbours": {"Ca": "8 Zn (2 at 2.98, 4 at 3.04 and 2 at 3.06 Å) and 12 Cu (4 at 3.13 and 8 at 3.29 Å)", "Cu1": "4 Cu at 2.50 Å, 6 Zn (2 at 2.64, 2 at 2.65 and 2 at 2.67 Å) and 2 Ca at 3.13 Å [distorted icosahedron]", "Cu2": "4 Cu (2 at 2.44 and 2 at 2.50 Å), 6 Zn (2 at 2.49, 2 at 2.62 and 2 at 2.63 Å) and 2 Ca at 3.29 Å [icosahedron]", "Zn1": "7 Zn (1 at 2.60, 2 at 2.85 and 4 at 3.05 Å), 6 Cu (4 at 2.63 and 2 at 2.64 Å) and 1 Ca at 2.98 Å", "Zn2": "7 Zn (1 at 2.58, 2 at 2.74 and 4 at 3.05 Å), 6 Cu (4 at 2.62 and 2 at 2.65 Å) and 1 Ca at 3.06 Å", "Zn3": "6 Cu (4 at 2.49 and 2 at 2.67 Å), 4 Zn (2 at 2.74 and 2 at 2.85 Å) and 2 Ca at 3.04 Å [distorted icosahedron]"}, "lowest_mixture_of_other_formulas": [{"formula": "Cu3Zn", "space_group": "Pm-3m", "share_of_atoms": 0.41, "formation_energy_eV_per_atom": -0.076, "structure_is_by_analogy": true}, {"formula": "CaCu2Zn3", "space_group": "P6/mmm", "share_of_atoms": 0.333, "formation_energy_eV_per_atom": -0.239, "structure_is_from": "Alexandria"}, {"formula": "CaCu2Zn9", "space_group": "I4_1/amd", "share_of_atoms": 0.256, "formation_energy_eV_per_atom": -0.216, "structure_is_from": "Alexandria"}], "energy_above_that_mixture_meV_per_atom": 12}, "structure": {"cell": {"a": 4.881, "b": 8.558, "c": 8.711}, "sites": [["Ca", "2a", 0, 0, 0], ["Cu", "4h", 0, 0.2705, 0.5], ["Cu", "8k", 0.25, 0.25, 0.25], ["Zn", "4g", 0, 0.3481, 0], ["Zn", "4i", 0, 0, 0.3518], ["Zn", "4j", 0.5, 0, 0.2084]], "relaxed_in": "r²SCAN", "before_relaxation": {"source": "a calculated one from the Alexandria database", "space_group": "Immm", "cell": {"a": 4.972, "b": 8.67, "c": 8.834}, "sites": [["Ca", "2a", 0, 0, 0], ["Cu", "4h", 0, 0.2708, 0.5], ["Cu", "8k", 0.25, 0.25, 0.25], ["Zn", "4g", 0, 0.3473, 0], ["Zn", "4i", 0, 0, 0.3507], ["Zn", "4j", 0.5, 0, 0.2061]]}}, "notes_on_the_results": {"notes": ["The relaxed crystal is itself among the listed phases, one from Alexandria.", "No lower state came from starting with parallel spins."]}, "run_times": {"relaxation_and_ground_state": ["The learned potential PET-MAD, first guess at the structure, which DFT may not use (13 atoms): 11 s on 4 vCPUs (AMD EPYC).", "r²SCAN single point, 4 runs (13 atoms): from 11 s (45 k-points, spin-polarised) to 19 s (160 k-points, spin-polarised, light settings) on 4 vCPUs (AMD EPYC), summing to 58 s.", "r²SCAN single point (13 atoms, 500 k-points): 12 s on 16 vCPUs (AMD EPYC).", "r²SCAN relaxation, 2 runs (13 atoms): 10 s (256 k-points, 5 steps) and 14 s (500 k-points, 4 steps) on 16 vCPUs (AMD EPYC).", "r²SCAN single point with band energies (13 atoms, 256 k-points, bands at 228 k-points): 19 s on 16 vCPUs (AMD EPYC).", "Together these used 19 vCPU-minutes."]}}